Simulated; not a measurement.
{"formula": "Hf", "space_group": "P6_3/mmc", "property": "the elastic constants, and the bulk, shear and Young's moduli", "method": {"name": "small strains, starting from the crystal as relaxed in OFR2", "program": "VASP 6.6.1", "run_in": "OFR2", "as_run": ["VASP strained the relaxed crystal, in OFR2."], "in_general": "The cell is strained slightly along each independent direction, its atoms are relaxed, and the elastic constants are read from the stresses, in the ground state's own method and magnetic order. The moduli are Hill's means for a dense polycrystal at 0 K. They say how a perfect crystal gives at first, and nothing of when it yields or breaks. Our DFT code, VASP or ABINIT gives the forces and stresses, and our own scripts fit the constants to them. Outside our DFT code they also relax the atoms, and they correct VASP's stress for its cutoff."}, "notes": ["VASP strained the relaxed crystal, in OFR2."], "values": {"bulk_modulus_in_GPa": 114, "shear_modulus_in_GPa": 61, "Young's_modulus_in_GPa": 155}, "structure": {"cell": {"a": 3.172, "c": 5.012}, "sites": [["Hf", "2c", "1/3", "2/3", 0.25]], "relaxed_in": "OFR2", "starting_structure": "a measured one from the Crystallography Open Database"}, "notes_on_the_results": {"notes": ["Elastic constants in GPa (atoms relaxed under strains of about 2%, x along a and y in the plane of a and b): C₁₁ = 195, C₁₂ = 74.1, C₁₃ = 70.6, C₃₃ = 208, C₄₄ = 57.8.", "A polycrystal, by Hill's mean: bulk modulus 114 GPa, shear modulus 60.7 GPa, Young's modulus 155 GPa, Poisson's ratio 0.27."]}, "run_times": {"this_calculation": ["The learned potential PET-OMat, finite-difference Hessian to precondition DFT's relaxation, 4 runs (2 atoms): 1 to 12 s each on 4 vCPUs (AMD EPYC), summing to 26 s.", "VASP, OFR2 relaxation in a fixed cell for the elastic constants, 2 runs (2 atoms, 10,816 k-points, 1 step): 1.8 min each on 16 vCPUs (AMD EPYC).", "VASP, OFR2 relaxation in a fixed cell for the elastic constants, 2 runs (2 atoms, 10,816 k-points, 3 steps): 6.2 to 9.6 min each on 32 vCPUs.", "Together these used 9.4 vCPU-hours."]}}